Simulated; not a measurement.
{"formula": "Ca5P3", "space_group": "I4/mcm", "property": "Bader charges", "method": {"name": "r²SCAN+rVV10, with Bader's analysis of the density", "program": "our DFT code", "known_error": "In our tests on over 100 crystals, our DFT code's and VASP's mean charges of an element differed by 0.01 e in the median, and by about 0.3 e at most, in perchlorates, where our DFT code's match a calculation with all the electrons."}, "notes": ["Sites are numbered by element in the order of the structure's list, and are given only where an element's atoms differ by 0.05 e or more.", "A Bader charge is not an oxidation state: in a salt it's usually smaller, and in an alloy it also counts how the atoms share the space.", "Our own script averages the atoms' charges, and gives any maximum of the density on a bond between two like atoms of a non-metal or metalloid to those atoms.", "The remaining notes are on the crystal's structure and ground state.", "r²SCAN+rVV10 can choose the wrong magnetic order, or give one to a crystal that really has none."], "caution": "The crystal's structure or ground state is in some doubt; see the notes after the results.", "values": {"mean_charges_e": {"Ca": 1.34, "P": -2.09}, "charges_of_unlike_sites_e": {"Ca1": 1.38, "Ca2": 1.32, "P1": -2.16, "P2": -2.05}, "mean_basin_volumes_Å3": {"Ca": 15.4, "P": 38.0}, "electrons_outside_the_atoms_per_formula_unit": 0.41}, "structure": {"cell": {"a": 7.776, "c": 13.055}, "sites": [["Ca", "4c", 0, 0, 0], ["Ca", "16l", 0.1546, 0.6546, 0.1379], ["P", "4a", 0, 0, 0.25], ["P", "8h", 0.3451, 0.8451, 0]], "relaxed_in": "r²SCAN+rVV10", "starting_structure": "a calculated one from the Open Quantum Materials Database"}, "ground_state": {"method": "r²SCAN+rVV10", "program": "our DFT code", "energy_above_hull_meV_per_atom": 55, "magnetic_order": "ferromagnetic", "kind_of_order_is_decided_in_this_method": false}, "notes_on_the_results": {"notes": ["The density has maxima away from the nuclei, whose 0.41 electrons per formula unit belong to no atom.", "The basins leave out 3% of the cell, where the density is under 0.001 electrons per bohr³ or belongs to no atom.", "The remaining notes are on the crystal's structure and ground state.", "The crystal lies 55 meV per atom above another structure of this formula, one built by analogy with a form of Ca₅As₃, in space group P6_3/mcm.", "The magnetic order is undecided, since a rougher run with opposed spins, which are slight within the atomic spheres, ended near or below parallel spins and wasn't followed up.", "In r²SCAN+rVV10, a gap as narrow as this crystal's is often half the real one, or less."]}, "run_times": {"this_property": ["Our DFT code, r²SCAN+rVV10 single point with Bader charges (16 atoms, 5×5×5 k-mesh, spin-polarised): 14 s on 16 vCPUs (AMD EPYC)."]}}